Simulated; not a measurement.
{"formula": "Tl2NpI4Br2", "space_group": "C2/m", "property": "relaxed structure and formation energy", "method": {"name": "r²SCAN+U (U = 1 eV on Np)", "program": "dft", "known_error": "On 18 oxides and halides of Np and Pu in our tests, each left out of the fit of its elements' energies, it missed measured formation enthalpies by 0.04 eV per atom on average, but, partly against estimated enthalpies, it put some halides 0.05 to 0.27 too low."}, "notes": ["A learned potential took the relaxation's first steps, and DFT finished it. No distortion of lower symmetry was looked for, except any that an order of spins or orbitals brings, so the crystal may be unstable against one.", "The values with spin–orbit coupling rest on a further run, with no atom moved and the spins started along c. All the others leave it out.", "The hull is built from a list of measured and predicted phases of these elements, in the same method. Most of those were relaxed by a learned potential and then loosely by DFT, which in a few left the potential's cell as it was.", "The energies of the metals with a U, and of O₂, F₂ and Cl₂, each have a shift that is fitted to measured formation enthalpies.", "In our tests on halides, partly against estimated enthalpies, the method favoured trivalent Np too much, by up to 0.25 eV per atom, which bears on the energy above the hull.", "Our list of phases has no other structure of this formula, so none was compared.", "The moments on neptunium are the spins alone, without the orbital moment, which opposes the spin and is usually as large or larger. The real moments on neptunium, and their order, may be quite different, or they may vanish.", "Neptunium has no stable isotope, so this crystal is radioactive.", "Its gap is called direct or indirect in the zone of the magnetic cell, which is twice as large as the crystal's primitive cell and folds its bands.", "The formation energy isn't corrected for spin–orbit coupling.", "In our tests on NpO₂ and PuO₂, the gap in r²SCAN+U was 0.9 to 1.4 eV too narrow (against the measured gaps in McCleskey et al., J. Appl. Phys. 113, 013515, 2013).", "r²SCAN+U can choose the wrong magnetic order, or give one to a crystal that really has none."], "caution": "Some of these results are doubtful; see the notes after them.", "values": {"formation_energy_eV_per_atom": -1.106, "energy_above_hull_meV_per_atom": 38, "band_gap_eV": 1.57, "gap_is_direct": false, "least_direct_gap_eV": 1.62, "density_g_per_cm3": 5.81, "volume_Å3_per_atom": 41.72, "magnetic_order": "antiferromagnetic", "kind_of_order_is_decided_in_this_method": true, "net_moment_μB_per_formula_unit": 0.0, "band_gap_with_spin_orbit_eV": 1.52, "dimensions_of_bonding": 3, "is_polar": false, "nearest_neighbours_Å": {"Np–Br": 2.74, "Np–I": 3.01, "Tl–Br": 3.45}, "neighbours": {"Tl": "1 Br at 3.45 Å and 4 I (2 at 3.54 and 2 at 3.61 Å)", "Np": "2 Br at 2.74 Å and 4 I at 3.01 Å [NpBr₂I₄ octahedron]", "I": "1 Np at 3.01 Å and 2 Tl at 3.54 and 3.61 Å", "Br": "1 Np at 2.74 Å and 1 Tl at 3.45 Å"}, "lowest_mixture_of_other_formulas": [{"formula": "Tl2NpI6", "space_group": "P2_1/c", "share_of_atoms": 0.333, "formation_energy_eV_per_atom": -0.995, "structure_is_from": "Alexandria"}, {"formula": "NpBr3", "space_group": "P6_3/m", "share_of_atoms": 0.296, "formation_energy_eV_per_atom": -1.975, "structure_is_from": "the Materials Project"}, {"formula": "TlI", "space_group": "Cmcm", "share_of_atoms": 0.222, "formation_energy_eV_per_atom": -0.754, "structure_is_from": "the Materials Project"}, {"formula": "TlI3", "space_group": "Pnma", "share_of_atoms": 0.148, "formation_energy_eV_per_atom": -0.398, "structure_is_from": "the Materials Project"}], "energy_above_that_mixture_meV_per_atom": 38}, "structure": {"cell": {"a": 13.547, "b": 8.287, "c": 8.238, "beta": 125.72}, "sites": [["Tl", "4i", 0.2375, 0, 0.7218], ["Np", "2a", 0, 0, 0], ["I", "8j", 0.0514, 0.2538, 0.3024], ["Br", "4i", 0.2405, 0, 0.1429]], "relaxed_in": "r²SCAN+U (U = 1 eV on Np)", "before_relaxation": {"source": "a calculated one from the Alexandria database", "space_group": "C2/m", "cell": {"a": 13.78, "b": 8.404, "c": 8.258, "beta": 124.03}, "sites": [["Tl", "4i", 0.2357, 0, 0.7042], ["Np", "2a", 0, 0, 0], ["I", "8j", 0.0553, 0.2512, 0.3023], ["Br", "4i", 0.2299, 0, 0.1176]]}}, "notes_on_the_results": {"notes": ["Through its 4 I and 1 Br, Tl shares edges with 2 Tl and 1 Np, and corners with 3 Np. Through its 4 I and 2 Br, Np shares edges with 2 Tl, and corners with 6 Tl.", "The formation energy is relative to hcp Tl, Np's fitted energy, solid I₂ and solid Br₂.", "The spins lie 7.9 Å or more apart and hardly couple, so they would be paramagnetic at all but the lowest temperatures.", "Occupations of the f shells' natural orbitals, out of 1 for each spin, with U = 1 eV on Np: Np, majority 1.00 × 3, 0.19 × 2, 0.18, 0.00 and minority 0.10, 0.09 × 2, 0.02 × 3, 0.00. These 5f orbitals are found without spin–orbit coupling, which would mix them, so the real states are combinations of them.", "The electrons with a U may settle in several states, and this is the lowest that a search found in this cell."]}, "run_times": {"relaxation_and_ground_state": ["The learned potential PET-OMat, first guess at the structure, which DFT may not use (9 atoms): 8 s on 4 vCPUs (AMD EPYC).", "r²SCAN+U single point, 11 runs (spin-polarised): from 25 s (9 atoms, 3×3×3 k-mesh, light settings) to 1.8 min (18 atoms, 15 k-points, light settings) on 4 vCPUs, summing to 11 min.", "r²SCAN+U single point, 2 runs (18 atoms, spin-polarised, light settings): 21 s (16 k-points) and 70 s (18 k-points) on 16 vCPUs (Intel Xeon).", "r²SCAN+U search for the lowest filling of the orbitals, 2 runs (spin-polarised, light settings): 41 s (18 atoms, 4 k-points) and 2.5 min (9 atoms, 9 k-points) on 4 vCPUs (Intel Xeon).", "r²SCAN+U relaxation, 4 runs (spin-polarised): from 1.9 min (9 atoms, 128 k-points, 2 steps) to 3.6 min (18 atoms, 64 k-points, 2 steps) on 16 vCPUs (Intel Xeon), summing to 9.9 min.", "r²SCAN+U single point with band energies, 4 runs (18 atoms, spin-polarised): from 27 s (8 k-points, bands at 13 k-points) to 3.7 min (64 k-points, bands at 62 k-points) on 16 vCPUs (Intel Xeon), summing to 9.1 min.", "r²SCAN+U+SOC single point with band energies (18 atoms, 8 k-points, bands at 13 k-points): 20 min on 16 vCPUs (Intel Xeon).", "Together these used 12 vCPU-hours."]}}